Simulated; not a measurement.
{"material": "amorphous Ta₂₆Si₁₁Nb₁₀Te₅₃ oxide", "family": "optical oxide films and glasses", "design": {"base": "Te", "second": "Si", "second_percent": 11, "third": "Nb", "third_percent": 10, "fourth": "Ta", "fourth_percent": 26}, "nominal_atomic_percent": {"Nb": 3.14, "O": 68.55, "Si": 3.46, "Ta": 8.18, "Te": 16.67}, "method": "One cell of this glass, which learned potentials quenched from the melt and DFT then relaxed. One cell's values scatter about the glass's. Springs kept the hot anions from pairing. So fast a quench leaves more disorder than a real glass has, and the composition may really crystallise or unmix. VASP then calculated the cells in r²SCAN+rVV10 at one k-point, without spin. A cell counts as relaxed if no force is over 0.15 eV/Å. A learned potential proposes how the ions follow a strain or a field, and directions in which it slides are pinned. That can leave one cell's modulus a fifth too high. The moduli are Voigt's averages, an upper bound. Neighbours are counted within 1.32 times the cation's usual distance to its three nearest anions, and their means are over the cations. The mean bond length averages each kind of bond's median. The formation energy is from the elements' crystals and molecules, whose runs had their own cutoff and k-meshes, with no correction. The electrons' responses are plain r²SCAN's. The spectrum is of independent electrons on a finer mesh, with the empty bands raised by HSE06's shift. Tauc's line is fitted where α is 30,000 to 200,000 per cm, and no gap is given where it ends well below the cells' lowest transitions. The index is at 633 nm, from ε∞ in a finite field, with that spectrum's dispersion.", "check_against_measurements": {"summary": "Against measurements on dense films and bulk glasses of oxides and oxynitrides, this method's mean error, and its root-mean-square error in a change, were: density 1% low and 5% (45 cases); Young's modulus 18% low and 21% (29 cases); index 1% high and 3% (34 cases); dielectric constant κ 3% low and 37% (76 cases); Tauc gap 13% low and 23% (31 cases, and 1 with no value). Over amorphous materials of all sorts, they were 1% high and 2% for 50 bond lengths, and 1% high and 13% for 53 coordination numbers. No formation energy or thermal conductivity was compared.", "properties": {"density": {"bar": "met", "least_change_taken_as_resolved": "12%"}, "Young's modulus": {"bar": "missed, with an error in a change of 21% (23% among films), against a bar of 11% and 64% for predicting no change", "least_change_taken_as_resolved": "26%"}, "refractive index": {"bar": "missed, with an error in a change of 4.1% among films, against a bar of 3.5% and 19% for predicting no change", "least_change_taken_as_resolved": "7%"}, "dielectric constant κ": {"bar": "missed, with an error in a change of 37% (45% among films), against a bar of 15% and 90% for predicting no change", "least_change_taken_as_resolved": "57%"}, "Tauc gap": {"bar": "missed, with an error in a change of 23%, against a bar of 9% and 39% for predicting no change", "least_change_taken_as_resolved": "26%"}, "mean bond length": {"bar": "missed, with an error in a change of 2.7% among films, against a bar of 2% and 22% for predicting no change", "least_change_taken_as_resolved": "4%"}, "mean coordination number": {"bar": "missed, with an error in a change of 13% (15% among films), against a bar of 10% and 69% for predicting no change", "least_change_taken_as_resolved": "17%"}}}, "atoms_in_the_cell": {"Nb": 3, "O": 67, "Si": 4, "Ta": 7, "Te": 17}, "density_g_per_cm3": 5.635, "youngs_modulus_gpa": 63.386, "mean_coordination": 4.452, "mean_bond_length_angstrom": 1.919, "formation_energy_ev_per_atom": -1.985, "static_dielectric_constant": 18.924, "refractive_index": 2.102, "tauc_gap_ev": 3.852, "bulk_modulus_gpa": 45.536, "shear_modulus_gpa": 24.995, "electronic_dielectric_constant": 4.197, "hse06_gap_between_levels_at_gamma_ev": 3.803, "failures": [], "structure_from_the_learned_potential": {"cubic_cell_side_angstrom": 11.254, "positions_angstrom": {"Nb": [[7.532, 4.505, 7.588], [8.141, 3.659, 1.206], [8.369, 1.126, 3.705]], "O": [[0.898, 8.075, 2.647], [7.652, 3.708, 5.752], [6.553, 9.349, 0.615], [6.231, 4.887, 8.913], [3.488, 7.184, 6.654], [11.151, 5.139, 6.3], [5.353, 5.938, 3.733], [6.744, 4.06, 2.421], [3.966, 6.1, 8.975], [0.841, 5.572, 3.54], [6.207, 0.136, 9.455], [7.657, 2.74, 8.08], [2.763, 2.692, 10.436], [8.671, 5.954, 6.841], [3.971, 0.244, 5.762], [3.164, 10.937, 1.799], [1.6, 9.476, 7.657], [3.218, 2.776, 6.327], [4.61, 7.84, 1.827], [0.364, 11.144, 2.675], [5.642, 0.338, 1.098], [5.888, 5.209, 6.219], [8.217, 0.194, 2.059], [9.8, 1.648, 4.871], [10.182, 7.148, 4.947], [10.531, 9.165, 9.293], [10.248, 2.937, 7.061], [1.06, 10.406, 0.011], [3.279, 5.519, 2.106], [4.056, 9.592, 10.905], [10.901, 6.371, 10.072], [4.212, 9.593, 8.243], [7.654, 8.385, 5.161], [7.922, 5.72, 4.167], [7.757, 5.536, 0.559], [2.705, 1.591, 3.881], [6.904, 2.118, 3.998], [5.918, 7.032, 10.539], [8.954, 9.653, 7.127], [2.685, 5.087, 5.292], [9.048, 2.78, 2.562], [8.918, 4.781, 9.071], [9.696, 9.098, 3.247], [7.317, 7.665, 2.42], [6.153, 7.437, 7.804], [7.972, 10.956, 4.942], [10.918, 0.305, 7.745], [3.94, 2.721, 1.709], [2.409, 1.201, 8.083], [11.102, 9.782, 5.492], [9.827, 2.081, 9.536], [2.164, 9.875, 4.375], [2.021, 4.175, 8.311], [6.4, 10.074, 6.85], [9.938, 3.96, 0.303], [0.743, 3.046, 4.672], [4.95, 10.071, 3.412], [2.042, 5.411, 10.79], [10.78, 7.509, 7.417], [3.27, 7.446, 3.947], [4.712, 4.711, 11.06], [2.246, 8.016, 9.957], [9.809, 6.498, 2.307], [1.435, 3.793, 1.631], [4.754, 3.368, 4.206], [7.411, 2.243, 0.251], [8.855, 8.048, 11.09]], "Si": [[7.801, 9.769, 6.02], [5.241, 5.706, 9.895], [10.155, 6.416, 6.381], [4.217, 6.623, 2.828]], "Ta": [[6.49, 4.322, 4.297], [3.051, 3.994, 0.504], [10.98, 9.716, 7.426], [4.773, 9.747, 1.335], [7.302, 7.341, 0.585], [8.628, 7.399, 3.779], [0.177, 9.552, 3.657]], "Te": [[1.531, 0.455, 1.196], [2.064, 6.213, 9.075], [0.343, 6.409, 1.845], [9.235, 1.447, 7.833], [2.611, 9.808, 9.44], [2.128, 4.013, 3.568], [10.23, 3.582, 5.196], [9.6, 7.51, 9.311], [3.339, 2.848, 8.436], [2.269, 1.213, 5.965], [3.934, 9.725, 4.954], [5.469, 7.073, 6.155], [2.09, 6.822, 5.372], [10.473, 4.005, 9.77], [7.341, 0.211, 0.276], [4.529, 1.738, 3.224], [6.065, 9.646, 8.751]]}}, "structure_relaxed_by_dft": {"cubic_cell_side_angstrom": 11.302, "positions_angstrom": {"Nb": [[7.569, 4.554, 7.608], [8.145, 3.65, 1.206], [8.388, 1.122, 3.743]], "O": [[0.907, 8.085, 2.696], [7.708, 3.776, 5.771], [6.58, 9.394, 0.634], [6.272, 4.927, 8.955], [3.478, 7.114, 6.693], [11.2, 5.163, 6.305], [5.394, 5.962, 3.732], [6.75, 4.027, 2.427], [4.013, 6.186, 9.042], [0.821, 5.568, 3.514], [6.2, 0.093, 9.474], [7.709, 2.774, 8.081], [2.811, 2.73, 10.45], [8.713, 5.99, 6.854], [3.954, 0.175, 5.858], [3.146, 10.941, 1.784], [1.592, 9.528, 7.719], [3.32, 2.77, 6.37], [4.638, 7.875, 1.866], [0.374, 11.158, 2.686], [5.633, 0.323, 1.074], [5.898, 5.229, 6.253], [8.169, 0.196, 2.081], [9.832, 1.669, 4.868], [10.243, 7.181, 4.966], [10.554, 9.192, 9.336], [10.287, 2.946, 7.054], [1.048, 10.431, 0.023], [3.289, 5.537, 2.118], [4.073, 9.58, 10.954], [10.911, 6.383, 10.09], [4.23, 9.568, 8.29], [7.703, 8.424, 5.201], [7.957, 5.747, 4.146], [7.762, 5.574, 0.634], [2.797, 1.571, 3.955], [6.964, 2.16, 4.069], [5.972, 7.064, 10.602], [8.994, 9.726, 7.164], [2.696, 5.072, 5.219], [9.058, 2.757, 2.542], [8.972, 4.819, 9.072], [9.744, 9.14, 3.28], [7.376, 7.753, 2.451], [6.172, 7.443, 7.825], [7.978, 11.005, 4.98], [10.951, 0.316, 7.791], [3.895, 2.743, 1.73], [2.429, 1.249, 8.119], [11.156, 9.814, 5.54], [9.892, 2.156, 9.547], [2.168, 9.875, 4.407], [2.16, 4.227, 8.315], [6.417, 10.081, 6.898], [9.925, 4.017, 0.279], [0.74, 3.069, 4.67], [4.922, 10.154, 3.433], [2.068, 5.456, 10.817], [10.809, 7.544, 7.457], [3.284, 7.436, 3.992], [4.734, 4.745, 11.103], [2.239, 8.043, 9.959], [9.856, 6.556, 2.329], [1.424, 3.847, 1.586], [4.787, 3.411, 4.214], [7.414, 2.225, 0.257], [8.909, 8.066, 11.14]], "Si": [[7.824, 9.816, 6.064], [5.29, 5.746, 9.948], [10.208, 6.45, 6.405], [4.231, 6.641, 2.848]], "Ta": [[6.54, 4.369, 4.308], [3.063, 4.03, 0.477], [11.007, 9.774, 7.47], [4.77, 9.786, 1.337], [7.345, 7.395, 0.61], [8.676, 7.457, 3.809], [0.189, 9.577, 3.7]], "Te": [[1.525, 0.421, 1.2], [2.126, 6.228, 9.094], [0.327, 6.462, 1.854], [9.282, 1.492, 7.881], [2.638, 9.818, 9.46], [2.088, 4.023, 3.524], [10.281, 3.593, 5.207], [9.622, 7.551, 9.351], [3.425, 2.85, 8.46], [2.323, 1.238, 6.009], [3.938, 9.757, 4.971], [5.46, 7.081, 6.196], [2.102, 6.793, 5.394], [10.513, 4.089, 9.823], [7.352, 0.191, 0.303], [4.571, 1.809, 3.228], [6.084, 9.661, 8.791]]}}, "run_times": ["melt and quench on the learned potential PET-MAD-S 1.6 (with VASP's single points, to correct its pressure), 6 runs (98 to 102 atoms): 7,833 to 10,897 s each on 4 vCPUs (AMD EPYC).", "r²SCAN+rVV10 relaxation in VASP, 6 runs (98 to 102 atoms): 299 to 1,505 s each on 16 vCPUs (AMD EPYC, Intel Xeon).", "r²SCAN response to a field in VASP, 4 runs (98 to 102 atoms): 2,024 to 2,932 s each on 16 vCPUs (AMD EPYC).", "r²SCAN+rVV10 force constants in VASP, 4 runs (98 to 102 atoms): 632 to 853 s each on 16 vCPUs (AMD EPYC).", "r²SCAN+rVV10 elastic constants in VASP, 6 runs (98 to 102 atoms): 853 to 1,221 s each on 16 vCPUs (AMD EPYC, Intel Xeon).", "HSE06 levels in VASP, 4 runs (98 to 102 atoms): 233 to 356 s each on 16 vCPUs (AMD EPYC).", "r²SCAN optical spectrum in VASP, 4 runs (98 to 102 atoms): 849 to 983 s each on 16 vCPUs (AMD EPYC)."]}